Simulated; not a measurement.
{"formula": "Rb3LaNp2O9", "space_group": "P-3m1", "property": "relaxed structure and formation energy", "method": {"name": "r²SCAN+U (U = 1 eV on Np)", "program": "dft", "known_error": "On 18 oxides and halides of Np and Pu in our tests, each left out of the fit of its elements' energies, it missed measured formation enthalpies by 0.04 eV per atom on average, but, partly against estimated enthalpies, it put some halides 0.05 to 0.27 too low."}, "notes": ["A learned potential took the relaxation's first steps, and DFT finished it. No distortion of lower symmetry was looked for, except any that an order of spins or orbitals brings, so the crystal may be unstable against one.", "The values with spin–orbit coupling rest on a further run, with no atom moved and the spins started along c. All the others leave it out.", "The hull is built from a list of measured and predicted phases of these elements, in the same method. Most of those were relaxed by a learned potential and then loosely by DFT, which in a few left the potential's cell as it was.", "The energies of the metals with a U, and of O₂, F₂ and Cl₂, each have a shift that is fitted to measured formation enthalpies.", "A label such as Rb1 counts that element's sites, in the structure's order.", "The formation energy is relative to bcc Rb, double hcp La, Np's fitted energy and O₂'s fitted energy.", "Our list of phases has no other structure of this formula, so none was compared.", "The moments on neptunium are the spins alone, without the orbital moment, which opposes the spin and is usually as large or larger. The real moments on neptunium, and their order, may be quite different, or they may vanish.", "Neptunium has no stable isotope, so this crystal is radioactive.", "The formation energy isn't corrected for spin–orbit coupling.", "In our tests on NpO₂ and PuO₂, the gap in r²SCAN+U was 0.9 to 1.4 eV too narrow (against the measured gaps in McCleskey et al., J. Appl. Phys. 113, 013515, 2013).", "With spin–orbit coupling a gap in r²SCAN+U is usually too narrow, so it needn't be nearer the real one than the gap without.", "r²SCAN+U can choose the wrong magnetic order, or give one to a crystal that really has none."], "caution": "Some of these results are doubtful; see the notes after them.", "structure": {"cell": {"a": 6.184, "c": 7.595}, "sites": [["Rb", "1a", 0, 0, 0], ["Rb", "2d", "1/3", "2/3", 0.3358], ["La", "1b", 0, 0, 0.5], ["Np", "2d", "1/3", "2/3", 0.8409], ["O", "3e", 0.5, 0, 0], ["O", "6i", 0.1803, 0.8197, 0.6874]], "relaxed_in": "r²SCAN+U (U = 1 eV on Np)", "before_relaxation": {"source": "a calculated one from the Alexandria database", "space_group": "P-3m1", "cell": {"a": 6.232, "c": 7.65}, "sites": [["Rb", "1a", 0, 0, 0], ["Rb", "2d", "1/3", "2/3", 0.3351], ["La", "1b", 0, 0, 0.5], ["Np", "2d", "1/3", "2/3", 0.8406], ["O", "3e", 0.5, 0, 0], ["O", "6i", 0.1802, 0.8198, 0.6869]]}}, "values": {"formation_energy_eV_per_atom": -2.891, "energy_above_hull_meV_per_atom": 25, "band_gap_eV": 2.59, "gap_is_direct": true, "least_direct_gap_eV": 2.59, "density_g_per_cm3": 6.69, "volume_Å3_per_atom": 16.77, "magnetic_order": "antiferromagnetic", "kind_of_order_is_decided_in_this_method": true, "net_moment_μB_per_formula_unit": 0.0, "band_gap_with_spin_orbit_eV": 1.93, "dimensions_of_bonding": 3, "is_polar": false, "nearest_neighbours_Å": {"Np–O": 2.01, "La–O": 2.4, "Rb–O": 3.06}, "neighbours": {"Rb1": "12 O (6 at 3.06 and 6 at 3.09 Å) [RbO₁₂ cuboctahedron]", "Rb2": "12 O (6 at 3.10, 3 at 3.11 and 3 at 3.13 Å) [RbO₁₂ cuboctahedron]", "La": "6 O at 2.40 Å [LaO₆ octahedron]", "Np": "6 O (3 at 2.01 and 3 at 2.16 Å) [NpO₆ octahedron]", "O1": "2 Np at 2.16 Å (180° apart) and 4 Rb (2 at 3.09 and 2 at 3.11 Å)", "O2": "1 Np at 2.01 Å, 1 La at 2.40 Å and 4 Rb (1 at 3.06, 2 at 3.10 and 1 at 3.13 Å)"}, "shortest_distances_of_other_pairs_Å": {"Rb–Np": 3.76, "Rb–La": 3.78}, "lowest_mixture_of_other_formulas": [{"formula": "Rb2NpO4", "space_group": "I4/mmm", "share_of_atoms": 0.7, "formation_energy_eV_per_atom": -2.655, "structure_is_from": "the Materials Project"}, {"formula": "La2NpO6", "space_group": "Cc", "share_of_atoms": 0.3, "formation_energy_eV_per_atom": -3.526, "structure_is_by_analogy": true}], "energy_above_that_mixture_meV_per_atom": 25}, "notes_on_the_results": {"notes": ["Through its 6 O, La shares corners with 6 Np. Through its 6 O, Np shares corners with 3 La and 3 Np (Np–O–Np 180°). That count leaves out Rb.", "Occupations of the f shells' natural orbitals, out of 1 for each spin, with U = 1 eV on Np: Np, majority 1.00, 0.37, 0.36 × 2, 0.14 × 3 and minority 0.25 × 3, 0.13 × 3, 0.00. These 5f orbitals are found without spin–orbit coupling, which would mix them, so the real states are combinations of them.", "The electrons with a U may settle in several states, and this is the lowest that a search found in this cell.", "The band gap is direct, at Γ."]}, "run_times": {"relaxation_and_ground_state": ["The learned potential PET-OMat, first guess at the structure, which DFT may not use (15 atoms): 8 s on 4 vCPUs (AMD EPYC).", "r²SCAN+U single point, 12 runs: from 16 s (15 atoms, 36 k-points, light settings) to 82 s (15 atoms, 144 k-points, spin-polarised) on 4 vCPUs (Intel Xeon), summing to 7.9 min.", "r²SCAN+U single point, 5 runs (spin-polarised): from 18 s (15 atoms, 36 k-points) to 33 s (30 atoms, 32 k-points, light settings) on 16 vCPUs (Intel Xeon), summing to 2.0 min.", "r²SCAN+U search for the lowest filling of the orbitals, 2 runs (15 atoms, 18 k-points, spin-polarised, light settings): 36 s to 3.5 min each on 4 vCPUs (Intel Xeon).", "r²SCAN+U relaxation (15 atoms, 36 k-points, spin-polarised, 6 steps): 42 s on 16 vCPUs (Intel Xeon).", "r²SCAN+U single point with band energies (15 atoms, 144 k-points, bands at 38 k-points, spin-polarised): 66 s on 16 vCPUs (Intel Xeon).", "r²SCAN+U single point with band energies, 2 runs (15 atoms, spin-polarised): 50 s (36 k-points, bands at 9 k-points) and 92 s (144 k-points, bands at 3 k-points) on 4 vCPUs (Intel Xeon).", "r²SCAN+U+SOC single point with band energies, 2 runs (15 atoms, 36 k-points): 45 s (bands at 9 k-points) and 2.3 min (with a search for the band edges over many further k-points) on 16 vCPUs.", "Together these used 2.8 vCPU-hours."]}}